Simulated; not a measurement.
{"formula": "Li2HfZrPt2Ga2", "space_group": "P-4m2", "property": "spin–orbit splittings at the band edges", "method": {"name": "r²SCAN with spin–orbit coupling", "program": "dft", "known_error": "In our tests on 11 semiconductors with no atom heavier than tellurium, r²SCAN's split-off energies were typically 5% under the measured ones (in Carrier and Wei, arXiv:cond-mat/0403409), while its gaps are usually too narrow, and its spin splittings have had only one test against measurement (Sakano et al., arXiv:1205.3005)."}, "notes": ["The bands, and so the gap, were made self-consistent with spin–orbit coupling, with no atom moved.", "Coordinates of k are in the reciprocal axes of the conventional cell.", "The remaining notes are on the crystal's structure and ground state.", "In an intermetallic compound, boride, carbide or silicide of a transition metal, the gap in r²SCAN can be too wide as well as too narrow."], "values": {"r²SCAN_gap_without_the_coupling_eV": 1.54, "r²SCAN_gap_with_the_coupling_eV": 1.5, "valence_top_at": "near k = (0.16, 0.16, 0.32)", "conduction_bottom_at": "near k = (0.49, 0.47, 0)", "valence_spin_splitting_meV": 90, "conduction_spin_splitting_meV": 10, "conduction_spin_splitting_coefficient_α_eV_Å": 0.12}, "structure": {"cell": {"a": 4.448, "c": 6.293}, "sites": [["Li", "2g", 0, 0.5, 0.2489], ["Hf", "1a", 0, 0, 0], ["Zr", "1c", 0.5, 0.5, 0.5], ["Pt", "2g", 0, 0.5, 0.7529], ["Ga", "1b", 0.5, 0.5, 0], ["Ga", "1d", 0, 0, 0.5]], "relaxed_in": "r²SCAN", "starting_structure": "a calculated one from the Open Quantum Materials Database"}, "ground_state": {"method": "r²SCAN", "program": "dft", "energy_above_hull_meV_per_atom": 0, "magnetic_order": "none"}, "notes_on_the_results": {"notes": ["Without the coupling, neither edge is a threefold level that lies clear of the other bands, so no split-off energy is given.", "Spins at the valence edge: the band's two branches lie 90 meV apart. The edge is a valley away from the k-points at which time reversal makes them meet, so it has no linear coefficient. Of such points the band comes nearest to the edge at R, 83 meV lower, near which its branches part by 2αk, with α of 0.30 eV Å along [1 0 0] and next to nothing across it.", "Spins at the conduction edge: the band's two branches lie 10 meV apart. The edge lies 0.044 Å⁻¹ from M, where time reversal makes them meet, and 1.2 meV lower than the band there. Near M they part by 2αk, with a linear coefficient α of 0.12 eV Å across [0 0 1] and next to nothing along it. The two branches carry next to no spin."]}, "run_times": {"this_property": ["r²SCAN+SOC single point with band energies (8 atoms, 72 k-points, with a search for the band edges over many further k-points): 28 s on 16 vCPUs (Intel Xeon)."]}}